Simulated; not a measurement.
{"formula": "Y5Fe2B6", "space_group": "R-3m", "property": "altermagnetism and spin splitting", "method": {"name": "r²SCAN", "program": "dft", "known_error": "Its classing of a given order agreed with a second analysis for all 137 antiferromagnets in our tests, so it is as sure as the calculated order and structure."}, "notes": ["In the calculated order, spins are opposed in all of the Fe–Fe pairs at 3.85 Å and in none at 5.41 Å. The real crystal's pattern can be another.", "The remaining notes are on the crystal's structure and ground state.", "r²SCAN puts the magnetic metals Cr, Fe and Co too low in energy beside many of their compounds, so one that has been made can seem unstable, most of all where that element is among its competing phases.", "r²SCAN can give a metal moments that are too large, or that the real one lacks, and can choose the wrong order."], "caution": "The crystal's structure or ground state is in some doubt; see the notes after the results.", "structure": {"cell": {"a": 5.406, "c": 23.92}, "sites": [["Y", "3a", 0, 0, 0], ["Y", "6c", 0, 0, 0.2488], ["Y", "6c", 0, 0, 0.4185], ["Fe", "6c", 0, 0, 0.1194], ["B", "18g", 0.332, 0, 0.5]], "relaxed_in": "r²SCAN", "starting_structure": "a guess, made by putting other elements into another crystal's structure, and relaxing or resizing it with learned potentials"}, "values": {"is_altermagnet": false, "largest_spin_moment_within_a_sphere_μB": 1.51}, "ground_state": {"method": "r²SCAN", "program": "dft", "energy_above_hull_meV_per_atom": 2, "magnetic_order": "antiferromagnetic", "kind_of_order_is_decided_in_this_method": false}, "notes_on_the_results": {"notes": ["It isn't an altermagnet, since a translation takes one spin's atoms to the other's, which makes the two spins' bands the same at every k-point. None of the orders that were searched is one.", "The remaining notes are on the crystal's structure and ground state.", "The magnetic order is undecided, since the lowest states are too close to rank with confidence.", "Against the structure on which the magnetic orders were first compared, the lowest one's relaxation strains the crystal by up to 1.3%."]}}